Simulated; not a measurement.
{"formula": "YZr3Ru4", "space_group": "R-3m", "property": "Bader charges", "method": {"name": "r²SCAN, with Bader's analysis of the density", "program": "our DFT code", "known_error": "In our tests on over 100 crystals, our DFT code's and VASP's mean charges of an element differed by 0.01 e in the median, and by about 0.3 e at most, in perchlorates, where our DFT code's match a calculation with all the electrons."}, "notes": ["Sites are numbered by element in the order of the structure's list, and are given only where an element's atoms differ by 0.05 e or more.", "A Bader charge is not an oxidation state: in a salt it's usually smaller, and in an alloy it also counts how the atoms share the space.", "Our own script averages the atoms' charges, and gives any maximum of the density on a bond between two like atoms of a non-metal or metalloid to those atoms.", "Electrons between the atoms, as in an electride, count as an atom's unless the density has a maximum there."], "structure": {"cell": {"a": 4.653, "c": 22.867}, "sites": [["Y", "3a", 0, 0, 0], ["Zr", "3b", 0, 0, 0.5], ["Zr", "6c", 0, 0, 0.2491], ["Ru", "6c", 0, 0, 0.128], ["Ru", "6c", 0, 0, 0.3787]], "relaxed_in": "r²SCAN", "starting_structure": "a calculated one from the Alexandria database"}, "values": {"mean_charges_e": {"Y": 1.54, "Zr": 1.55, "Ru": -1.54}, "charges_of_unlike_sites_e": {"Ru1": -1.48, "Ru2": -1.6}, "mean_basin_volumes_Å3": {"Y": 13.4, "Zr": 13.3, "Ru": 22.4}}, "ground_state": {"method": "r²SCAN", "program": "our DFT code", "energy_above_hull_meV_per_atom": 15, "magnetic_order": "none"}, "run_times": {"this_property": ["Our DFT code, r²SCAN single point with Bader charges (8 atoms, 784 k-points): 20 s on 4 vCPUs (AMD EPYC)."]}}